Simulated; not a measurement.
{"material": "amorphous Ta₆₄Zr₂₂Si₁₄ oxide", "family": "optical oxide films and glasses", "design": {"base": "Ta", "second": "Si", "second_percent": 14, "third": "Zr", "third_percent": 22, "fourth": null, "fourth_percent": 0}, "nominal_atomic_percent": {"O": 69.88, "Si": 4.22, "Ta": 19.28, "Zr": 6.63}, "method": "One cell of this glass, which learned potentials quenched from the melt and DFT then relaxed. One cell's values scatter about the glass's. Springs kept the hot anions from pairing. So fast a quench leaves more disorder than a real glass has, and the composition may really crystallise or unmix. VASP then calculated the cells in r²SCAN+rVV10 at one k-point, without spin. A cell counts as relaxed if no force is over 0.15 eV/Å. A learned potential proposes how the ions follow a strain or a field, and directions in which it slides are pinned. That can leave one cell's modulus a fifth too high. The moduli are Voigt's averages, an upper bound. Neighbours are counted within 1.32 times the cation's usual distance to its three nearest anions, and their means are over the cations. The mean bond length averages each kind of bond's median. The formation energy is from the elements' crystals and molecules, whose runs had their own cutoff and k-meshes, with no correction. The electrons' responses are plain r²SCAN's. The spectrum is of independent electrons on a finer mesh, with the empty bands raised by HSE06's shift. Tauc's line is fitted where α is 30,000 to 200,000 per cm, and no gap is given where it ends well below the cells' lowest transitions. The index is at 633 nm, from ε∞ in a finite field, with that spectrum's dispersion.", "check_against_measurements": {"summary": "Against measurements on dense films and bulk glasses of oxides and oxynitrides, this method's mean error, and its root-mean-square error in a change, were: density 1% low and 5% (45 cases); Young's modulus 18% low and 21% (29 cases); index 1% high and 3% (34 cases); dielectric constant κ 3% low and 37% (76 cases); Tauc gap 13% low and 23% (31 cases, and 1 with no value). Over amorphous materials of all sorts, they were 1% high and 2% for 50 bond lengths, and 1% high and 13% for 53 coordination numbers. No formation energy or thermal conductivity was compared.", "properties": {"density": {"bar": "met", "least_change_taken_as_resolved": "12%"}, "Young's modulus": {"bar": "missed, with an error in a change of 21% (23% among films), against a bar of 11% and 64% for predicting no change", "least_change_taken_as_resolved": "26%"}, "refractive index": {"bar": "missed, with an error in a change of 4.1% among films, against a bar of 3.5% and 19% for predicting no change", "least_change_taken_as_resolved": "7%"}, "dielectric constant κ": {"bar": "missed, with an error in a change of 37% (45% among films), against a bar of 15% and 90% for predicting no change", "least_change_taken_as_resolved": "57%"}, "Tauc gap": {"bar": "missed, with an error in a change of 23%, against a bar of 9% and 39% for predicting no change", "least_change_taken_as_resolved": "26%"}, "mean bond length": {"bar": "missed, with an error in a change of 2.7% among films, against a bar of 2% and 22% for predicting no change", "least_change_taken_as_resolved": "4%"}, "mean coordination number": {"bar": "missed, with an error in a change of 13% (15% among films), against a bar of 10% and 69% for predicting no change", "least_change_taken_as_resolved": "17%"}}}, "atoms_in_the_cell": {"O": 72, "Si": 4, "Ta": 20, "Zr": 7}, "density_g_per_cm3": 6.117, "youngs_modulus_gpa": 83.988, "mean_coordination": 5.387, "mean_bond_length_angstrom": 1.944, "formation_energy_ev_per_atom": -3.115, "static_dielectric_constant": 15.054, "refractive_index": 1.985, "tauc_gap_ev": 4.744, "bulk_modulus_gpa": 58.551, "shear_modulus_gpa": 33.304, "electronic_dielectric_constant": 3.794, "hse06_gap_between_levels_at_gamma_ev": 4.669, "failures": [], "structure_from_the_learned_potential": {"cubic_cell_side_angstrom": 11.535, "positions_angstrom": {"O": [[3.848, 5.476, 10.724], [10.828, 0.35, 5.465], [8.298, 3.272, 1.182], [2.929, 8.144, 9.926], [10.925, 3.96, 8.48], [1.206, 4.075, 10.285], [5.246, 8.244, 0.48], [5.943, 8.6, 6.082], [1.503, 9.21, 3.964], [11.144, 6.723, 10.83], [4.784, 11.016, 1.73], [0.441, 2.296, 1.647], [0.578, 7.308, 7.826], [2.319, 5.489, 8.328], [2.27, 6.519, 5.563], [3.142, 4.495, 3.89], [8.894, 4.897, 6.375], [6.052, 4.949, 9.036], [1.184, 10.138, 9.113], [3.355, 2.022, 11.467], [7.583, 9.437, 8.376], [4.487, 2.167, 4.792], [9.569, 6.285, 8.567], [2.403, 8.604, 1.213], [8.601, 10.967, 6.464], [7.388, 6.756, 7.396], [3.828, 6.392, 2.013], [9.56, 1.387, 2.152], [8.554, 1.535, 4.8], [8.216, 3.934, 9.532], [10.66, 4.649, 1.41], [9.223, 3.806, 3.848], [1.904, 11.325, 0.732], [10.093, 7.077, 1.69], [3.638, 3.338, 9.252], [9.862, 10.209, 8.706], [4.671, 4.282, 6.674], [2.754, 9.023, 7.118], [6.306, 8.837, 2.906], [10.853, 1.322, 8.497], [7.927, 10.32, 1.182], [6.47, 3.817, 4.003], [1.542, 1.97, 4.352], [0.487, 4.326, 3.538], [4.991, 6.079, 4.466], [8.632, 2.353, 7.262], [1.629, 2.37, 7.435], [2.349, 4.261, 1.261], [3.369, 2.071, 2.518], [4.393, 6.889, 7.836], [1.285, 1.189, 10.179], [8.577, 6.111, 11.08], [6.348, 10.282, 10.862], [10.074, 11.14, 11.325], [9.39, 8.469, 6.608], [11.12, 2.972, 5.924], [4.891, 9.578, 8.484], [10.251, 6.463, 4.592], [10.378, 2.563, 10.69], [4.674, 10.99, 4.747], [2.701, 11.221, 3.307], [6.573, 7.341, 9.684], [3.865, 8.229, 4.184], [1.209, 6.677, 2.933], [6.288, 1.233, 2.882], [9.111, 10.665, 3.857], [11.368, 10.012, 1.981], [1.961, 11.446, 6.213], [3.45, 11.224, 10.14], [8.228, 0.831, 9.733], [9.2, 8.578, 11.091], [7.582, 6.978, 4.648]], "Si": [[2.58, 0.651, 11.114], [9.247, 0.072, 5.132], [8.9, 9.749, 7.466], [9.756, 7.152, 0.083]], "Ta": [[3.048, 9.725, 9.028], [2.998, 6.502, 3.655], [6.044, 9.821, 1.154], [9.039, 2.33, 9.082], [4.81, 3.976, 4.808], [11.037, 5.863, 2.952], [7.85, 5.847, 9.34], [4.333, 4.88, 8.437], [9.361, 3.231, 5.645], [0.84, 1.368, 5.895], [0.665, 2.684, 8.963], [6.037, 8.138, 8.062], [5.835, 7.833, 4.407], [1.663, 9.991, 2.211], [8.856, 6.746, 5.948], [1.744, 3.088, 2.729], [4.506, 0.738, 3.341], [2.355, 7.098, 7.274], [2.914, 3.848, 11.061], [10.161, 2.92, 0.993]], "Zr": [[2.931, 10.047, 5.093], [11.254, 11.242, 9.748], [8.274, 10.27, 10.45], [9.646, 10.942, 1.95], [3.612, 7.325, 0.243], [7.766, 2.562, 2.973], [11.466, 5.899, 9.094]]}}, "structure_relaxed_by_dft": {"cubic_cell_side_angstrom": 11.444, "positions_angstrom": {"O": [[3.824, 5.382, 10.625], [10.62, 0.4, 5.478], [8.282, 3.184, 0.997], [2.782, 8.023, 9.832], [10.966, 3.891, 8.455], [1.157, 4.128, 10.384], [5.215, 8.212, 0.392], [5.798, 8.526, 6.103], [1.471, 9.126, 3.945], [11.035, 6.756, 10.744], [4.667, 10.925, 1.696], [0.504, 2.208, 1.62], [0.5, 7.301, 7.751], [2.123, 5.395, 8.291], [2.205, 6.417, 5.533], [3.109, 4.426, 3.903], [8.62, 4.784, 6.262], [5.942, 4.756, 9.03], [1.125, 10.172, 9.136], [3.446, 2.024, 11.437], [7.539, 9.336, 8.367], [4.498, 2.121, 4.793], [9.47, 6.203, 8.325], [2.409, 8.559, 1.192], [8.388, 10.909, 6.433], [7.252, 6.665, 7.37], [3.817, 6.361, 2.005], [9.524, 1.392, 2.158], [8.417, 1.583, 4.66], [8.252, 3.863, 9.328], [10.657, 4.55, 1.303], [9.218, 3.885, 3.63], [1.841, 11.299, 0.725], [9.881, 6.921, 1.698], [3.212, 3.275, 9.146], [9.84, 10.196, 8.633], [4.593, 4.201, 6.683], [2.703, 8.933, 7.086], [6.213, 8.77, 2.873], [11.167, 1.415, 8.165], [7.86, 10.268, 1.197], [6.437, 3.787, 3.941], [1.419, 1.829, 4.347], [0.458, 4.241, 3.559], [4.952, 6.015, 4.458], [8.746, 2.258, 7.073], [1.823, 2.58, 7.115], [2.296, 4.281, 1.394], [3.382, 2.067, 2.542], [4.275, 6.736, 7.856], [1.457, 1.282, 10.014], [8.526, 6.006, 10.893], [6.316, 10.337, 10.763], [10.042, 11.043, 11.302], [9.328, 8.447, 6.583], [11.06, 3.09, 5.803], [4.803, 9.496, 8.492], [10.178, 6.345, 4.651], [10.491, 2.309, 10.547], [4.667, 10.864, 4.736], [2.676, 11.153, 3.319], [6.43, 7.189, 9.634], [3.791, 8.142, 4.189], [1.123, 6.575, 2.918], [6.263, 1.208, 2.769], [8.958, 10.575, 3.856], [11.264, 9.85, 1.995], [1.886, 11.338, 6.261], [3.493, 11.077, 10.141], [8.531, 0.834, 9.516], [9.021, 8.5, 11.035], [7.544, 7.006, 4.715]], "Si": [[2.642, 0.669, 11.048], [9.058, 0.112, 5.109], [8.841, 9.728, 7.436], [9.623, 7.08, 0.081]], "Ta": [[2.934, 9.648, 8.992], [2.912, 6.43, 3.63], [5.979, 9.78, 1.121], [9.267, 2.395, 8.843], [4.793, 3.944, 4.801], [10.85, 5.708, 2.949], [7.729, 5.745, 9.185], [4.218, 4.806, 8.426], [9.303, 3.243, 5.46], [0.749, 1.36, 5.993], [1.112, 2.837, 8.801], [5.976, 8.117, 8.045], [5.779, 7.771, 4.396], [1.648, 9.93, 2.192], [8.834, 6.678, 6.011], [1.713, 2.979, 2.828], [4.507, 0.718, 3.341], [2.276, 7.027, 7.236], [2.853, 3.832, 11.156], [10.168, 2.813, 0.904]], "Zr": [[2.874, 9.977, 5.086], [11.148, 11.397, 9.695], [8.262, 10.247, 10.385], [9.576, 10.84, 1.98], [3.588, 7.261, 0.23], [7.705, 2.588, 2.813], [11.359, 5.875, 9.034]]}}, "run_times": ["melt and quench on the learned potential PET-MAD-S 1.6 (with VASP's single points, to correct its pressure), 6 runs (96 to 103 atoms): 7,499 to 8,879 s each on 4 vCPUs (AMD EPYC).", "r²SCAN+rVV10 relaxation in VASP, 6 runs (96 to 103 atoms): 305 to 754 s each on 16 vCPUs (AMD EPYC, Intel Xeon).", "r²SCAN response to a field in VASP, 4 runs (96 to 103 atoms): 2,306 to 4,121 s each on 16 vCPUs (AMD EPYC).", "r²SCAN+rVV10 force constants in VASP, 4 runs (96 to 103 atoms): 474 to 856 s each on 16 vCPUs (AMD EPYC, Intel Xeon).", "r²SCAN+rVV10 elastic constants in VASP, 6 runs (96 to 103 atoms): 1,081 to 1,555 s each on 16 vCPUs (AMD EPYC).", "HSE06 levels in VASP, 4 runs (96 to 103 atoms): 205 to 384 s each on 16 vCPUs (AMD EPYC, Intel Xeon).", "r²SCAN optical spectrum in VASP, 4 runs (96 to 103 atoms): 572 to 1,172 s each on 16 vCPUs (AMD EPYC, Intel Xeon).", "r²SCAN response to a field in VASP (again, by damped steps, as the Born charges had missed their sum rule) (96 atoms): 2,810 s on 16 vCPUs (AMD EPYC)."]}